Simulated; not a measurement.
{"series": "Responses to fields and strains: Hf0.5Zr0.5O2 with n Mg on cation sites and 2n Ta on cation sites, in a cell of 32 formula units, stress-free", "what_changes": "the number n", "about": "These values are gathered from the members' own records, and the series may have further members that aren't given here. A pair of members is compared in the methods that have both. The methods disagree on it if two put it in opposite orders, each by more than any stated margin, and it's otherwise too close to tell if one is within that margin. Signs are counted likewise. A percentage is null where the mean size is within the margin. Agreement between methods doesn't show that they're right.", "quantities": [{"quantity": "the polar phase's mean static permittivity", "methods_and_checks": ["DFT, for one domain at 0 K, from structures that the learned potential PET-MAD proposed. Each functional has its own relaxations. Against measurements, the static permittivity of stress-free cells in r²SCAN+rVV10 had errors of −31 to +145% (8 values) in HfO2 and its alloys and −11 to +27% (6 values) in ZrO2 and its alloys."], "members": [{"member": "n = 0 (Hf16Zr16O64)", "r²SCAN+rVV10": 22.9, "r²SCAN": 23.6, "PBEsol": 24.2, "LDA": 22.7, "HSE06": 22.7}, {"member": "n = 1 (Zr15Hf14Ta2MgO64)", "r²SCAN+rVV10": 23.3, "r²SCAN": 24.2, "PBEsol": 24.7, "LDA": 23.1, "HSE06": 23.2}, {"member": "n = 2 (Hf13Zr13Ta4Mg2O64)", "r²SCAN+rVV10": 23.7, "r²SCAN": 24.7, "PBEsol": 25.0, "LDA": 23.5, "HSE06": 23.8}], "agreement": {"margin": 0.2, "all methods": {"on_each_member's_sign": {"agree": 3, "disagree": 0}, "on_each_pair's_order": {"agree": 3, "disagree": 0}}, "r²SCAN against r²SCAN+rVV10": {"on_each_member's_sign": {"agree": 3, "disagree": 0}, "on_each_pair's_order": {"agree": 3, "disagree": 0}, "mean_difference": 0.867, "mean_absolute_difference_as_percent_of_the_mean_size": 3.7, "mean_absolute_difference_in_changes_between_members_as_percent_of_their_mean_size": 37.5}, "PBEsol against r²SCAN+rVV10": {"on_each_member's_sign": {"agree": 3, "disagree": 0}, "on_each_pair's_order": {"agree": 3, "disagree": 0}, "mean_difference": 1.33, "mean_absolute_difference_as_percent_of_the_mean_size": 5.7, "mean_absolute_difference_in_changes_between_members_as_percent_of_their_mean_size": 12.5}, "LDA against r²SCAN+rVV10": {"on_each_member's_sign": {"agree": 3, "disagree": 0}, "on_each_pair's_order": {"agree": 3, "disagree": 0}, "mean_difference": -0.2, "mean_absolute_difference_as_percent_of_the_mean_size": 0.9, "mean_absolute_difference_in_changes_between_members_as_percent_of_their_mean_size": 0.0}, "HSE06 against r²SCAN+rVV10": {"on_each_member's_sign": {"agree": 3, "disagree": 0}, "on_each_pair's_order": {"agree": 3, "disagree": 0}, "mean_difference": -0.0667, "mean_absolute_difference_as_percent_of_the_mean_size": 0.6, "mean_absolute_difference_in_changes_between_members_as_percent_of_their_mean_size": 37.5}}}, {"quantity": "the polar phase's e33, in C/m²", "methods_and_checks": ["DFT, for one domain at 0 K, from structures that the learned potential PET-MAD proposed. Each functional has its own relaxations. Signs are for an axis along the polarisation, as counted from the fluorite structure. This quantity wasn't checked against measurements in HfO2 or ZrO2."], "members": [{"member": "n = 0 (Hf16Zr16O64)", "r²SCAN+rVV10": -1.52, "r²SCAN": -1.37, "PBEsol": -1.44, "LDA": -1.61, "HSE06": -1.35}, {"member": "n = 1 (Zr15Hf14Ta2MgO64)", "r²SCAN+rVV10": -1.53, "r²SCAN": -1.41, "PBEsol": -1.44, "LDA": -1.61, "HSE06": -1.39}, {"member": "n = 2 (Hf13Zr13Ta4Mg2O64)", "r²SCAN+rVV10": -1.56, "r²SCAN": -1.5, "PBEsol": -1.46, "LDA": -1.6, "HSE06": -1.51}], "agreement": {"margin": 0.015, "all methods": {"on_each_member's_sign": {"agree": 3, "disagree": 0}, "on_each_pair's_order": {"agree": 0, "disagree": 0, "too_close_to_tell": 3}}, "r²SCAN against r²SCAN+rVV10": {"on_each_member's_sign": {"agree": 3, "disagree": 0}, "on_each_pair's_order": {"agree": 2, "disagree": 0, "too_close_to_tell": 1}, "mean_difference": 0.11, "mean_absolute_difference_as_percent_of_the_mean_size": 7.2, "mean_absolute_difference_in_changes_between_members_as_percent_of_their_mean_size": 225.0}, "PBEsol against r²SCAN+rVV10": {"on_each_member's_sign": {"agree": 3, "disagree": 0}, "on_each_pair's_order": {"agree": 2, "disagree": 0, "too_close_to_tell": 1}, "mean_difference": 0.09, "mean_absolute_difference_as_percent_of_the_mean_size": 5.9, "mean_absolute_difference_in_changes_between_members_as_percent_of_their_mean_size": 50.0}, "LDA against r²SCAN+rVV10": {"on_each_member's_sign": {"agree": 3, "disagree": 0}, "on_each_pair's_order": {"agree": 0, "disagree": 0, "too_close_to_tell": 3}, "mean_difference": -0.07, "mean_absolute_difference_as_percent_of_the_mean_size": 4.6, "mean_absolute_difference_in_changes_between_members_as_percent_of_their_mean_size": 125.0}, "HSE06 against r²SCAN+rVV10": {"on_each_member's_sign": {"agree": 3, "disagree": 0}, "on_each_pair's_order": {"agree": 2, "disagree": 0, "too_close_to_tell": 1}, "mean_difference": 0.12, "mean_absolute_difference_as_percent_of_the_mean_size": 7.8, "mean_absolute_difference_in_changes_between_members_as_percent_of_their_mean_size": 300.0}}}, {"quantity": "the polar phase's d33 with its plane clamped, in pm/V", "methods_and_checks": ["DFT, for one domain at 0 K, from structures that the learned potential PET-MAD proposed. Each functional has its own relaxations. Signs are for an axis along the polarisation, as counted from the fluorite structure. This quantity wasn't checked against measurements in HfO2 or ZrO2."], "members": [{"member": "n = 0 (Hf16Zr16O64)", "r²SCAN+rVV10": -3.88, "r²SCAN": -3.48, "PBEsol": -3.82, "LDA": -4.16, "HSE06": -3.32}, {"member": "n = 1 (Zr15Hf14Ta2MgO64)", "r²SCAN+rVV10": -3.97, "r²SCAN": -3.62, "PBEsol": -3.89, "LDA": -4.21, "HSE06": -3.48}, {"member": "n = 2 (Hf13Zr13Ta4Mg2O64)", "r²SCAN+rVV10": -4.1, "r²SCAN": -3.94, "PBEsol": -4.01, "LDA": -4.25, "HSE06": -3.88}], "agreement": {"margin": 0.05, "all methods": {"on_each_member's_sign": {"agree": 3, "disagree": 0}, "on_each_pair's_order": {"agree": 1, "disagree": 0, "too_close_to_tell": 2}}, "r²SCAN against r²SCAN+rVV10": {"on_each_member's_sign": {"agree": 3, "disagree": 0}, "on_each_pair's_order": {"agree": 3, "disagree": 0}, "mean_difference": 0.303, "mean_absolute_difference_as_percent_of_the_mean_size": 7.6, "mean_absolute_difference_in_changes_between_members_as_percent_of_their_mean_size": 109.1}, "PBEsol against r²SCAN+rVV10": {"on_each_member's_sign": {"agree": 3, "disagree": 0}, "on_each_pair's_order": {"agree": 3, "disagree": 0}, "mean_difference": 0.0767, "mean_absolute_difference_as_percent_of_the_mean_size": 1.9, "mean_absolute_difference_in_changes_between_members_as_percent_of_their_mean_size": 13.6}, "LDA against r²SCAN+rVV10": {"on_each_member's_sign": {"agree": 3, "disagree": 0}, "on_each_pair's_order": {"agree": 1, "disagree": 0, "too_close_to_tell": 2}, "mean_difference": -0.223, "mean_absolute_difference_as_percent_of_the_mean_size": 5.6, "mean_absolute_difference_in_changes_between_members_as_percent_of_their_mean_size": 59.1}, "HSE06 against r²SCAN+rVV10": {"on_each_member's_sign": {"agree": 3, "disagree": 0}, "on_each_pair's_order": {"agree": 3, "disagree": 0}, "mean_difference": 0.423, "mean_absolute_difference_as_percent_of_the_mean_size": 10.6, "mean_absolute_difference_in_changes_between_members_as_percent_of_their_mean_size": 154.5}}}, {"quantity": "the tetragonal phase's mean static permittivity", "methods_and_checks": ["DFT, for one domain at 0 K, from structures that the learned potential PET-MAD proposed. Each functional has its own relaxations. Against measurements, the static permittivity of stress-free cells in r²SCAN+rVV10 had errors of −31 to +145% (8 values) in HfO2 and its alloys and −11 to +27% (6 values) in ZrO2 and its alloys."], "members": [{"member": "n = 0 (Hf16Zr16O64)", "r²SCAN+rVV10": 60.2, "r²SCAN": 77.3, "PBEsol": 63.4, "LDA": 46.2, "HSE06": 62.9}, {"member": "n = 1 (Zr15Hf14Ta2MgO64)", "note": "In r²SCAN+rVV10, PBEsol and HSE06 the tetragonal cell has distorted with the cell's own period, and only 55 to 66% of the Hf and Zr that could have eight bonds keep them. That can halve its permittivity. The other methods are in a less distorted form. The tetragonal phase's atoms moved further after its cell was relaxed, which leaves a stress of 0.9 GPa in r²SCAN+rVV10.", "r²SCAN+rVV10": 45.6, "r²SCAN": 73.9, "PBEsol": 40.0, "LDA": 56.4, "HSE06": 39.3}, {"member": "n = 2 (Hf13Zr13Ta4Mg2O64)", "note": "In every method the tetragonal cell has distorted with the cell's own period, and only 65 to 73% of the Hf and Zr that could have eight bonds keep them. That can halve its permittivity.", "r²SCAN+rVV10": 44.4, "r²SCAN": 60.8, "PBEsol": 45.8, "LDA": 40.1, "HSE06": 58.3}], "agreement": {"margin": 0.5, "all methods": {"on_each_member's_sign": {"agree": 3, "disagree": 0}, "on_each_pair's_order": {"agree": 1, "disagree": 2}}, "r²SCAN against r²SCAN+rVV10": {"on_each_member's_sign": {"agree": 3, "disagree": 0}, "on_each_pair's_order": {"agree": 3, "disagree": 0}, "mean_difference": 20.6, "mean_absolute_difference_as_percent_of_the_mean_size": 41.1, "mean_absolute_difference_in_changes_between_members_as_percent_of_their_mean_size": 75.3}, "PBEsol against r²SCAN+rVV10": {"on_each_member's_sign": {"agree": 3, "disagree": 0}, "on_each_pair's_order": {"agree": 2, "disagree": 1}, "mean_difference": -0.333, "mean_absolute_difference_as_percent_of_the_mean_size": 6.8, "mean_absolute_difference_in_changes_between_members_as_percent_of_their_mean_size": 55.7}, "LDA against r²SCAN+rVV10": {"on_each_member's_sign": {"agree": 3, "disagree": 0}, "on_each_pair's_order": {"agree": 2, "disagree": 1}, "mean_difference": -2.5, "mean_absolute_difference_as_percent_of_the_mean_size": 19.4, "mean_absolute_difference_in_changes_between_members_as_percent_of_their_mean_size": 157.0}, "HSE06 against r²SCAN+rVV10": {"on_each_member's_sign": {"agree": 3, "disagree": 0}, "on_each_pair's_order": {"agree": 2, "disagree": 1}, "mean_difference": 3.43, "mean_absolute_difference_as_percent_of_the_mean_size": 15.2, "mean_absolute_difference_in_changes_between_members_as_percent_of_their_mean_size": 127.8}}}, {"quantity": "the monoclinic phase's mean static permittivity", "methods_and_checks": ["DFT, for one domain at 0 K, from structures that the learned potential PET-MAD proposed. Each functional has its own relaxations. Against measurements, the static permittivity of stress-free cells in r²SCAN+rVV10 had errors of −31 to +145% (8 values) in HfO2 and its alloys and −11 to +27% (6 values) in ZrO2 and its alloys."], "members": [{"member": "n = 0 (Hf16Zr16O64)", "r²SCAN+rVV10": 18.5, "r²SCAN": 18.8, "PBEsol": 19.4, "LDA": 18.5, "HSE06": 18.1}, {"member": "n = 1 (Zr15Hf14Ta2MgO64)", "r²SCAN+rVV10": 19.0, "r²SCAN": 19.3, "PBEsol": 19.9, "LDA": 18.9, "HSE06": 18.6}, {"member": "n = 2 (Hf13Zr13Ta4Mg2O64)", "r²SCAN+rVV10": 19.1, "r²SCAN": 19.5, "PBEsol": 20.0, "LDA": 19.0, "HSE06": 18.8}], "agreement": {"margin": 0.2, "all methods": {"on_each_member's_sign": {"agree": 3, "disagree": 0}, "on_each_pair's_order": {"agree": 2, "disagree": 0, "too_close_to_tell": 1}}, "r²SCAN against r²SCAN+rVV10": {"on_each_member's_sign": {"agree": 3, "disagree": 0}, "on_each_pair's_order": {"agree": 2, "disagree": 0, "too_close_to_tell": 1}, "mean_difference": 0.333, "mean_absolute_difference_as_percent_of_the_mean_size": 1.8, "mean_absolute_difference_in_changes_between_members_as_percent_of_their_mean_size": 16.7}, "PBEsol against r²SCAN+rVV10": {"on_each_member's_sign": {"agree": 3, "disagree": 0}, "on_each_pair's_order": {"agree": 2, "disagree": 0, "too_close_to_tell": 1}, "mean_difference": 0.9, "mean_absolute_difference_as_percent_of_the_mean_size": 4.8, "mean_absolute_difference_in_changes_between_members_as_percent_of_their_mean_size": 0.0}, "LDA against r²SCAN+rVV10": {"on_each_member's_sign": {"agree": 3, "disagree": 0}, "on_each_pair's_order": {"agree": 2, "disagree": 0, "too_close_to_tell": 1}, "mean_difference": -0.0667, "mean_absolute_difference_as_percent_of_the_mean_size": 0.4, "mean_absolute_difference_in_changes_between_members_as_percent_of_their_mean_size": 16.7}, "HSE06 against r²SCAN+rVV10": {"on_each_member's_sign": {"agree": 3, "disagree": 0}, "on_each_pair's_order": {"agree": 2, "disagree": 0, "too_close_to_tell": 1}, "mean_difference": -0.367, "mean_absolute_difference_as_percent_of_the_mean_size": 1.9, "mean_absolute_difference_in_changes_between_members_as_percent_of_their_mean_size": 16.7}}}]}